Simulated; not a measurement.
{"material": "amorphous Ge₂₅Si₂₂Se₅₃", "nominal_atomic_percent": {"Ge": 25.0, "Se": 53.0, "Si": 22.0}, "how_its_cells_were_made": "A learned potential (a NEP) cooled 6 melts of about 100 atoms (starting temperature 1200 K) at 0.7 K/ps, under 0.3 GPa, and another, PET-MAD, annealed them. VASP, in r²SCAN+rVV10 without spin, then relaxed each glass's atoms and volume at 0 K. The melts were cooled under a load, which was chosen to bring six trial glasses near their measured densities. So fast a quench leaves more disorder than a real glass has, and the composition may really crystallise or unmix.", "cell": "Number 6 of 6. One cell's values scatter about the glass's.", "atoms_in_the_cell": {"Ge": 25, "Se": 53, "Si": 22}, "structure": {"method": "A learned potential's quench, last relaxed in r²SCAN+rVV10 by our DFT code.", "cubic_cell_side_angstrom": 14.03, "positions_angstrom": {"Ge": [[8.37, 4.9, 8.27], [5.72, 10.35, 11.07], [11.9, 4.65, 6.88], [8.15, 5.23, 12.18], [11.78, 8.87, 2.1], [12.32, 3.72, 10.65], [10.46, 1.58, 7.86], [10.19, 9.25, 12.13], [5.13, 9.08, 2.25], [2.93, 10.08, 1.35], [13.01, 2.97, 8.38], [2.56, 2.45, 6.51], [2.26, 9.34, 10.64], [8.59, 3.61, 10.41], [9.88, 6.87, 11.47], [2.42, 10.22, 7.0], [6.03, 3.45, 0.48], [9.78, 9.03, 5.54], [9.44, 7.04, 9.01], [4.33, 10.34, 8.84], [10.2, 12.5, 10.83], [6.0, 5.06, 7.22], [8.48, 8.97, 7.75], [11.68, 6.85, 8.01], [6.71, 0.98, 0.91]], "Se": [[6.85, 2.0, 10.79], [1.41, 13.27, 0.84], [2.28, 10.31, 3.77], [8.16, 7.07, 4.34], [13.35, 7.11, 9.72], [6.83, 7.98, 0.91], [8.38, 4.33, 0.28], [9.53, 10.17, 2.65], [0.41, 10.18, 8.57], [2.91, 4.19, 4.82], [10.39, 6.91, 1.44], [2.09, 7.76, 6.55], [10.46, 2.27, 11.14], [9.64, 4.04, 6.4], [6.2, 8.03, 7.25], [13.72, 13.37, 10.72], [13.08, 6.24, 13.46], [4.14, 9.2, 12.74], [0.46, 9.56, 12.32], [0.2, 3.11, 11.99], [12.76, 12.5, 3.11], [6.98, 8.23, 10.7], [11.82, 10.17, 13.81], [8.4, 0.19, 13.33], [12.15, 1.07, 5.67], [3.77, 0.62, 3.84], [7.47, 0.16, 3.11], [7.78, 12.37, 10.21], [4.96, 5.26, 9.59], [10.22, 2.85, 2.84], [14.0, 2.13, 2.67], [12.0, 8.28, 6.17], [4.57, 7.16, 3.87], [12.1, 0.29, 13.88], [3.02, 11.94, 10.43], [8.41, 10.59, 13.05], [6.22, 10.33, 4.08], [9.97, 11.92, 5.28], [8.33, 0.82, 6.98], [5.99, 3.78, 2.97], [2.2, 6.34, 11.49], [5.7, 11.76, 7.32], [1.11, 6.87, 2.94], [5.02, 2.44, 7.53], [11.14, 13.13, 8.48], [1.23, 13.66, 7.53], [3.49, 2.1, 11.16], [10.93, 10.2, 10.13], [3.86, 6.08, 0.7], [4.87, 13.45, 0.4], [1.34, 4.06, 8.39], [12.89, 4.69, 4.71], [2.96, 2.69, 1.16]], "Si": [[9.24, 12.8, 7.26], [3.23, 0.47, 1.59], [2.4, 8.16, 4.36], [6.26, 8.28, 4.99], [5.07, 2.91, 9.73], [2.2, 7.69, 1.07], [1.06, 12.19, 9.3], [13.49, 0.13, 1.68], [1.49, 2.56, 10.19], [8.62, 8.02, 2.24], [4.11, 6.92, 12.64], [12.2, 2.66, 3.96], [9.64, 0.62, 2.77], [12.13, 6.04, 11.35], [9.92, 11.22, 0.57], [11.1, 13.59, 4.26], [0.25, 0.91, 9.14], [3.94, 2.88, 3.27], [6.08, 6.32, 11.47], [7.73, 11.31, 8.22], [0.94, 7.49, 13.08], [10.07, 13.62, 0.71]]}}, "density": {"method": "The volume that VASP's r²SCAN+rVV10 gave after the learned potential's quench.", "known_error": "It was about 4% under the measured density in 32 chalcogenide glasses and films.", "g_per_cm3": 3.98}, "thermal_conductivity": {"method": "Calculated by the harmonic theory of Allen and Feldman, in r²SCAN+rVV10 without spin, by our plane-wave PAW DFT code. That relaxed the cell's atoms again at its volume, to 0.003 eV/Å, and found its force constants by perturbation theory, at 300 eV and Γ. They were interpolated to 4×4×4 wavevectors, with the long-ranged forces of the Born charges. A mode's diffusivity sums its couplings to the others by the heat flux, and we gave that sum's delta function a Gaussian's standard deviation of 0.48 meV, which is four spacings of the lower half of the modes. The modes have Bose–Einstein statistics, and the structure is frozen at every temperature. Anharmonicity, the long free paths of sound waves, any electrons' heat and a film's interfaces are left out.", "known_error": "It usually reads low, and it failed its check on changes. For about 35 chalcogenide glasses and films at room temperature, it gave a median of about 0.75 of the measured value, and 0.6 to 1.15 for eight in ten. Most bulk selenides read about 0.7, as did Ge₂Sb₂Te₅, the best-measured film, while one laboratory's films and two Te-rich glasses mostly read high. It followed the changes among bulk Ge–Ga–Se glasses, but among like tellurides it did worse than assuming none. Other temperatures are unchecked, and many such glasses soften or crystallise below 600 K.", "at_300_k_w_per_m_k": 0.171, "along_x_y_and_z_at_300_k_w_per_m_k": [0.203, 0.146, 0.165], "by_temperature_w_per_m_k": {"100 K": 0.149, "150 K": 0.161, "200 K": 0.166, "250 K": 0.169, "300 K": 0.171, "400 K": 0.173, "500 K": 0.174, "600 K": 0.175}}, "dielectric_response": {"method": "Perturbation theory in r²SCAN+rVV10 by our DFT code, on one shifted k-point, with the ions' part from the harmonic modes at Γ. One soft mode can dominate that part in a cell.", "known_error": "These weren't checked against measurements, and defect levels in a quenched cell's gap can inflate them. In 99 chalcogenide cells the electronic constant was a median 6% above that of a method in VASP, and the static one 9%. In this cell, the program warned that the k-points may be too few for this response.", "electronic_dielectric_constant": 7.6, "static_dielectric_constant": 12.0, "mean_born_charges_e": {"Ge": 1.48, "Se": -1.51, "Si": 1.94}}, "run_times": ["r²SCAN+rVV10 relaxation, perturbation theory with a field and Allen–Feldman sums in our DFT code (100 atoms): 933 s on 16 vCPUs (AMD EPYC)."]}